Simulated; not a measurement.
{"film": "amorphous In–Ga–Zn oxide (In:Ga:Zn = 1:3:2)", "defect": "one H in an oxygen vacancy", "method": "Plane-wave PAW DFT in VASP 6.6.1, with the potentials In_d, Ga_d_GW, Zn, O and H, at 450 eV, in a periodic amorphous cell of about 72 metal atoms, made self-consistent at the one k-point (¼, ¼, ¼). Each run begins with a rough one in PBEsol, which in a charged cell gives a BRMIX warning, as it starts from neutral atoms. Every run is a single point at a structure that r²SCAN relaxed in our DFT code, in a cell that a learned potential had quenched. A defect's structure is a minimum from a search about one site. It needn't be the lowest there, nor its charge the stable one. The cell has one defect for about 100 O, and a uniform background cancels any charge. Its O are matched to the perfect film's by the least movement, which also names any vacant site, and a distance from the defect is from the nearest of that site and its H. r²SCAN and LAK are meta-GGAs, and HSE06 is a screened hybrid. A quadrupole coupling, as NMR sees it, is C_Q = eQV_zz/h, where V_zz is the largest principal value in size of the electric field gradient at the nucleus, with the atoms at rest and no spin. η is that tensor's asymmetry, from 0 to 1, and near 1 the sign of C_Q means little. Q is 2.85783 for ²H, −25.58 for ¹⁷O, 772 for ¹¹⁵In, 107 for ⁷¹Ga and 122 for ⁶⁷Zn, in mb (Pyykkö, Mol. Phys. 116, 1328, 2018), the last good to 8%. The cores are frozen, so their polarisation is left out. The atoms described are any H, any hydroxyl's O, the nearest metal to any H on metal and, where electrons are trapped, the nearby metal or pair of metals whose spheres gain most s electrons in r²SCAN. Beside an H, those must also match the metals that hold the electrons in our DFT code. If that leaves no O or no metal, the most changed one is added, which is that within 4 Å whose 1s level the defect moves most, up or down. In, Ga and Zn count as bonded to O within 2.65, 2.35 and 2.5 Å, and to H within 2.45, 2.2 and 2.25, and H to O within 1.3.", "film's_making": "The film is modelled by 8 cubic, periodic and stoichiometric cells of 168 atoms, with no surface and no hydrogen of their own. A learned potential cooled each from a melt, at 10 K/ps from 1,900 to 700 K, at no pressure. r²SCAN relaxed the cells to zero pressure, though a cube keeps a shear stress of about 1 GPa, and aged them: it put a vacancy (neutral, and +2) or a proton at each O, or a hydride beside each metal atom, relaxed, undid that and relaxed again, and kept any form that was over 0.04 eV lower with no O–O or metal–metal bond. A wider search can still find lower ones. A sputtered or ALD film isn't made so, and its structure may differ.", "known_errors": "Against PySCF's r²SCAN with all electrons in 11 small molecules, the gradients at In, Ga and Zn were on average 10 to 12% too small with the usual potentials, and 2 to 4% with semicore ones, which free the next s and p shells. With either they were about 4% too small at O, and 3% too large at H. In four cells of amorphous InGaZnO₄, semicore potentials raised In's by 10%, Ga's by 9% and Zn's by 4%. No value here is corrected for that. In five defects' cells with the usual potentials, a cutoff of 600 eV or four k-points moved an element's in r²SCAN by under 1% on average. No larger cell was tried, and no second code has repeated a film.", "lab_check": "Against seven measured couplings of Zn, Ga and O in crystalline oxides and hydroxides, r²SCAN's median miss was 20%, which misses our bar of 15%, LAK's 20% and HSE06's 18%. r²SCAN's were 20 to 26% too small at three Ga, 43% at the one Zn, and up to 17% too large at three O. With semicore potentials, which we tried afterwards, its median miss was 18%. We found none at In or H, or in a film.", "series": "Quadrupole couplings: single H atoms in oxygen vacancies in amorphous In–Ga–Zn oxide (In:Ga:Zn = 1:3:2)", "cell": {"name": "cell 2, site 142", "atoms_with_no_defect": "In12 Ga36 Zn24 O96", "side_Å": 12.81, "film's_density_g/cm³": 5.48}, "charge": "−1", "hydrogen_is": "H on metal", "metals_about_the_vacant_site_in_the_perfect_film": "InGa2", "atoms_within_4_Å_of_the_defect_or_described_below,_by_their_numbers_in_this_cell,_xyz_in_Å": "the vacant site: 0.41 1.33 1.07; H 167: 0.00 0.00 0.00; Ga 22: 1.77 1.72 1.63; Ga 42: -0.38 0.76 2.41; Zn 67: -1.31 -1.03 0.06; In 11: 0.16 0.94 -1.55; O 75: -1.99 0.33 1.52; O 141: 0.10 -2.39 0.81; O 155: 2.78 0.65 0.49; O 128: -1.51 -0.21 -2.22; O 89: 1.88 -0.27 -1.98; O 98: -0.89 2.05 3.72; O 143: 2.88 3.14 0.92; O 136: 1.12 2.83 -1.52; O 81: 2.31 1.96 3.42; O 109: -1.87 2.30 -1.01; O 79: -0.19 -0.83 3.39; O 105: 0.65 4.53 1.48; Zn 65: 1.80 -2.12 -1.89; Ga 16: 0.66 -2.24 2.59; In 1: -3.04 2.02 0.79; In 8: -0.79 4.08 2.95; O 164: -2.98 -1.95 0.09; Ga 12: 3.37 -1.02 0.81; O 90: 2.38 -1.59 2.26; Zn 68: 2.15 4.17 -0.50; O 82: 0.22 -2.43 -2.98; Zn 70: 2.31 4.27 2.85; O 159: -2.58 3.69 2.04; Ga 47: 0.22 -3.98 -0.09", "about_this_form": ["Its H is bonded as at charge +1, and metals nearby trap the two further electrons. Except in Ga-rich films with no In, such forms nearly always lie over their site's form at +1 in HSE06, even with the Fermi level at the conduction edge."], "nuclei": [{"nucleus": "²H of atom 167", "is": "an H on metal", "neighbours_(and_how_many_O_each_metal_has)": "Zn at 1.67 Å (4 O), In at 1.82 Å (5 O); nearest O at 2.52 and 2.52 Å", "C_Q_MHz": {"r²SCAN": 0.056, "LAK": 0.058, "HSE06": 0.058}, "η": {"r²SCAN": 0.64, "LAK": 0.65, "HSE06": 0.64}}, {"nucleus": "¹⁷O of atom 128", "is": "the most changed O within 4 Å", "neighbours_(and_how_many_O_each_metal_has)": "Ga at 1.91 Å (4 O), In at 2.14 Å (5 O), In at 2.14 Å (5 O), Zn at 2.43 Å (4 O)", "from_the_defect_Å": 2.69, "in_the_perfect_film": "Ga at 2.00 Å (4 O), Zn at 2.03 Å (4 O), In at 2.21 Å (5 O), In at 2.24 Å (5 O)", "moved_from_there_Å": 0.38, "in_the_perfect_film_in_r²SCAN": {"C_Q_MHz": -3.17, "η": 0.57}, "C_Q_MHz": {"r²SCAN": 2.23, "LAK": 2.07, "HSE06": 2.44}, "η": {"r²SCAN": 0.17, "LAK": 0.17, "HSE06": 0.15}}, {"nucleus": "⁶⁷Zn of atom 67", "is": "the nearest metal to an H on metal", "neighbours": "O at 1.90, 2.09, 2.11 and 2.43 Å; H at 1.67 Å; nearest metal In at 2.94 Å", "from_the_defect_Å": 1.67, "in_the_perfect_film": "O at 1.89, 2.03, 2.04 and 2.08 Å; nearest metal Ga at 3.02 Å", "moved_from_there_Å": 0.3, "in_the_perfect_film_in_r²SCAN": {"C_Q_MHz": 15.8, "η": 0.83}, "C_Q_MHz": {"r²SCAN": -32.6, "LAK": -33.4, "HSE06": -33.8}, "η": {"r²SCAN": 0.37, "LAK": 0.38, "HSE06": 0.36}}, {"nucleus": "⁷¹Ga of atom 22", "is": "a metal with a share of the trapped electrons", "neighbours": "O at 1.87, 1.89 and 1.94 Å; nearest metal Ga at 2.48 Å", "from_the_defect_Å": 1.52, "in_the_perfect_film": "O at 1.83, 1.83, 1.85 and 1.86 Å; nearest metal Zn at 2.95 Å", "moved_from_there_Å": 0.42, "s_electrons_gained_in_r²SCAN": 0.09, "in_the_perfect_film_in_r²SCAN": {"C_Q_MHz": 19.5, "η": 0.19}, "C_Q_MHz": {"r²SCAN": 26.8, "LAK": 27.6, "HSE06": 27.8}, "η": {"r²SCAN": 0.81, "LAK": 0.86, "HSE06": 0.83}}, {"nucleus": "⁷¹Ga of atom 42", "is": "a metal with a share of the trapped electrons", "neighbours": "O at 1.88, 1.89 and 1.90 Å; nearest metal Ga at 2.48 Å", "from_the_defect_Å": 1.66, "in_the_perfect_film": "O at 1.82, 1.85, 1.86 and 1.86 Å; nearest metal Ga at 3.10 Å", "moved_from_there_Å": 0.29, "s_electrons_gained_in_r²SCAN": 0.09, "in_the_perfect_film_in_r²SCAN": {"C_Q_MHz": 13.2, "η": 0.95}, "C_Q_MHz": {"r²SCAN": -19.8, "LAK": -21.3, "HSE06": -20.7}, "η": {"r²SCAN": 0.28, "LAK": 0.26, "HSE06": 0.27}}], "other_atoms_within_4_Å": {"columns": "the atom (and its neighbours), its distance from the defect in Å, C_Q in MHz in the perfect film in r²SCAN, the same here in r²SCAN, LAK and HSE06, and η here in r²SCAN", "rows": ["In 11 (5 O and 1 H, was 5 O) 1.82 239 -184 -184 -194 0.26", "O 75 (InGaZn2) 2.52 1.81 2.52 2.37 2.66 0.96", "O 141 (Ga2Zn) 2.52 5.44 5.34 4.99 5.52 0.46", "O 155 (InGa2) 2.54 5.04 4.95 4.63 5.19 0.34", "O 89 (InZn2) 2.74 6.01 4.83 4.56 5.00 0.56", "O 98 (InGa2Zn) 3.05 -3.23 3.04 2.86 3.15 0.92", "O 143 (InGaZn2, was InGaZn) 3.06 -2.56 -2.80 -2.71 -2.93 0.44", "O 136 (InGaZn) 3.07 5.32 5.22 4.87 5.43 0.21", "O 81 (Ga2Zn2, was Ga2Zn) 3.09 4.45 3.18 2.98 3.29 0.86", "O 109 (In3Zn) 3.13 -2.17 -1.90 -1.78 -2.03 0.48", "O 79 (InGa2) 3.23 6.05 6.08 5.66 6.29 0.24", "O 105 (InGaZn) 3.24 4.90 4.70 4.46 4.88 0.64", "Zn 65 (4 O) 3.36 49.6 51.6 52.5 51.8 0.43", "Ga 16 (4 O) 3.49 -14.8 -13.9 -13.9 -14.7 0.61", "In 1 (6 O) 3.53 117 99 97 104 0.17", "In 8 (5 O) 3.54 -226 -212 -211 -224 0.84", "O 164 (GaZn2) 3.56 3.83 4.49 4.18 4.65 0.38", "Ga 12 (4 O) 3.61 15.2 17.0 17.1 17.6 0.38", "O 90 (Ga3) 3.65 5.20 5.08 4.71 5.31 0.18", "Zn 68 (4 O) 3.67 -27.8 -29.8 -30.1 -31.1 0.56", "O 82 (Ga2Zn) 3.86 5.12 5.11 4.70 5.32 0.49", "Zn 70 (6 O, was 4 O) 3.93 -20.3 -20.1 -20.6 -20.6 0.76", "O 159 (In2Ga) 3.93 5.86 5.56 5.17 5.81 0.39", "Ga 47 (4 O) 3.98 9.8 9.5 9.5 9.9 0.47"]}, "run_times": ["r²SCAN ground state, with core levels and field gradients, in VASP, 2 runs (168 atoms): 544 to 660 s each on 16 vCPUs (AMD EPYC, Intel Xeon).", "LAK ground state, with core levels and field gradients, in VASP (168 atoms): 640 s on 16 vCPUs (Intel Xeon).", "HSE06 ground state, with core levels and field gradients, in VASP (168 atoms): 2,794 s on 16 vCPUs (Intel Xeon)."]}